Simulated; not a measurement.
{"material": "amorphous SiO₂/largely crystalline HfO₂ with an oxide layer of 50% Mg and 50% Ti", "family": "dipole layers between amorphous silica and largely crystalline hafnia", "design": {"dopant": "Mg", "codopant": "Ti", "share": 50}, "added_cations_1e14_per_cm2": {"Mg": 3.63, "Ti": 3.63}, "method": "Learned potentials made this structure. NEP89 quenched the two films, and PET-MAD relaxed them, and then, with every mass set to 25 u, melted the middle of the stack at 5000 K, held it at 3200 K for 4.5 ps, cooled it to 1400 K in 9 ps and then to 100 K, and relaxed it. r²SCAN at 500 eV (PAW, Γ point, dipole correction) then relaxed it for up to 12 steps, towards 0.12 eV/Å. Atoms tagged 0 stayed where the potentials put them, and those tagged 2 moved as one body. The undoped stacks' and crystalline oxides' values were calculated beforehand in the DFT code, with the same PAW files. A threshold shift is the vacuum step of a blank, which is the same stack with a layer of HfO₂, less this stack's.", "check_against_measurements": "This method missed its check: for six elements, differences between mean shifts were 0.32 V off, where 0.25 was allowed and predicting no change gives 0.44. That supports a large change's direction, and not its size. The other quantities are unchecked. Measured with Ti alone, in other stacks: about +0.25 V for 1 nm of its oxide (Maeng et al., Applied Physics Letters 96, 082905, 2010).", "limits": "There is no silicon channel, gate metal or fixed charge, and the layer was put at the interface by hand. The potentials have no explicit long-range electrostatics. PET-MAD's energies favour large dipoles more than r²SCAN's do, so it probably exaggerates differences between layers. The slab's free faces can set its gap. The melt's height is fixed by an assumed volume for each oxide, which the added thickness mostly repeats.", "note": "This is one small glass. Its step scatters from glass to glass by 0.6 to 1.2 V, depending on the layer, so only the mean of many is a prediction. A state's shares are as the DFT code divides it among the atoms, and another division would give other shares.", "zero_of_the_shifts": "The blank only adds HfO₂ to HfO₂, which should shift nothing, yet its vacuum step lies 0.26 ± 0.05 V from that of the stack with no layer, for an unknown cause. So the zero of these shifts is unsure by about that much, and those from the blank were mostly more negative than the measured ones. This layer's mean shift is negative from the blank and positive from the stack with no layer, so the calculation doesn't show which way it moves a threshold.", "threshold_shift_of_all_cells_V": {"mean": -0.203, "standard_error": 0.084, "cells": 128, "mean_from_the_stack_with_no_layer": 0.062}, "r2SCAN": {"vacuum_step_hafnia_less_silica_eV": 0.844, "slab_gap_eV": 2.332, "highest_filled_state_shares": {"O": 0.95, "Si": 0.0, "Hf": 0.05, "Mg": 0.0, "Ti": 0.0}, "lowest_empty_state_shares": {"O": 0.24, "Si": 0.01, "Hf": 0.05, "Mg": 0.0, "Ti": 0.7}, "threshold_shift_V": -2.546, "largest_force_left_eV_per_angstrom": 0.06, "dopants": {"Mg": {"effective_coordination_number": 4.14, "oxygen_bond_angstrom": 1.992, "share_of_its_oxygens_on_Si": 0.5, "share_of_its_oxygens_on_Hf": 0.58}, "Ti": {"effective_coordination_number": 3.89, "oxygen_bond_angstrom": 1.829, "share_of_its_oxygens_on_Si": 0.24, "share_of_its_oxygens_on_Hf": 0.76}}, "Si_O_Si_bridges": 42, "oxygens_on_one_Si": 12, "O_O_bonds": 0}, "structure_from_the_learned_potentials": {"cell_angstrom": [10.5, 10.5, 28.0], "elements": "O O O O O Si Si Si Si O Si Si O O O O O O O O Si Si O O Si Si O O O O Si O O Si Si O O Si O O Si Si Si Si O Si O O O O O O Si Si O O O Si O O O O O Si O O O O O Si O O Hf O Hf Hf Hf Hf O O O O O O O O O O O Hf O O O O O O O O O O O O O O Hf Hf Hf O O O O O Hf Hf Hf O O O O O Hf Hf Hf Hf Hf Hf O Hf O Hf Hf O O O O O Hf Hf O O Hf O O O O O Mg Ti Ti O Mg O O O O Ti Mg Ti O O O O Mg O", "tags": "01101001111001001110010101100011110000111111101110000111000000000011100122111121112121122122212112121221121221212121121212212222112211112122211211111111111111111111", "positions_angstrom": [[1.5, 6.109, 8.357], [0.184, 1.657, 11.34], [9.276, 9.905, 11.857], [9.453, 1.032, 5.03], [3.685, 10.329, 18.79], [4.208, 8.184, 6.035], [9.647, 2.476, 5.825], [8.105, 5.681, 11.953], [2.201, 9.248, 13.254], [3.503, 9.528, 10.121], [7.588, 4.097, 9.326], [3.072, 6.487, 8.223], [7.533, 4.379, 7.726], [9.495, 4.783, 11.895], [8.498, 3.562, 5.411], [2.8, 2.696, 7.349], [2.225, 1.632, 9.638], [1.05, 3.964, 10.308], [0.665, 9.63, 13.721], [9.347, 2.106, 7.388], [7.524, 4.675, 6.14], [10.109, 4.662, 10.38], [7.769, 8.031, 7.468], [2.018, 3.299, 17.012], [6.704, 9.218, 7.498], [0.301, 7.074, 8.694], [8.594, 7.209, 11.928], [3.265, 4.152, 5.264], [8.193, 6.123, 5.755], [9.105, 8.671, 5.228], [1.507, 2.478, 10.826], [5.768, 2.464, 12.094], [9.16, 0.533, 9.515], [3.425, 8.303, 15.851], [9.963, 10.041, 5.541], [0.976, 9.902, 5.022], [5.645, 8.907, 6.313], [2.952, 1.328, 8.213], [5.834, 0.382, 10.599], [2.422, 2.767, 12.104], [6.223, 4.731, 14.276], [2.477, 8.284, 10.303], [9.367, 0.769, 11.082], [6.481, 1.827, 10.814], [9.95, 6.154, 9.726], [2.338, 2.895, 5.792], [7.982, 1.628, 11.55], [3.324, 6.961, 9.8], [7.275, 5.177, 10.567], [3.351, 7.867, 7.388], [0.69, 3.065, 5.66], [9.98, 10.101, 7.163], [4.397, 5.188, 5.903], [4.879, 10.125, 9.535], [5.833, 9.029, 8.859], [7.366, 5.534, 13.4], [5.934, 4.643, 5.7], [2.359, 10.478, 5.637], [3.961, 5.355, 7.471], [3.424, 9.337, 5.215], [2.252, 0.192, 7.269], [2.692, 1.472, 5.042], [4.458, 0.77, 8.477], [8.807, 7.499, 6.362], [10.143, 7.243, 7.225], [4.354, 6.725, 5.288], [1.039, 8.332, 9.474], [9.117, 3.654, 9.594], [6.606, 2.803, 9.55], [9.003, 0.622, 7.945], [7.481, 0.161, 7.515], [2.072, 8.342, 11.88], [3.939, 4.936, 22.55], [5.089, 3.185, 22.974], [5.388, 9.855, 17.873], [2.365, 1.425, 18.318], [2.021, 4.925, 18.551], [9.358, 8.466, 13.212], [10.339, 3.195, 22.978], [1.297, 10.034, 19.161], [1.62, 5.863, 16.718], [1.677, 3.037, 19.363], [2.647, 3.193, 22.925], [6.718, 0.809, 17.046], [5.41, 4.936, 21.16], [5.688, 4.861, 15.81], [4.627, 7.947, 18.275], [5.408, 8.438, 21.158], [10.336, 10.194, 22.973], [7.467, 10.24, 15.525], [7.894, 10.192, 22.924], [7.936, 8.442, 20.966], [5.41, 1.439, 21.155], [5.987, 0.651, 14.311], [2.644, 10.19, 22.921], [6.957, 3.269, 14.369], [9.474, 9.923, 16.173], [2.688, 1.445, 20.966], [2.249, 8.48, 16.922], [2.686, 8.443, 20.961], [8.549, 0.906, 14.225], [5.086, 10.188, 22.971], [5.084, 6.686, 22.973], [4.301, 6.949, 15.826], [8.649, 7.556, 16.424], [1.274, 10.194, 21.448], [2.723, 8.457, 18.89], [7.937, 4.94, 20.969], [10.335, 6.691, 22.974], [2.766, 8.086, 14.312], [7.892, 6.695, 22.924], [7.849, 8.553, 14.45], [6.528, 3.189, 21.448], [7.622, 1.487, 18.81], [1.278, 3.195, 21.45], [9.766, 8.042, 17.93], [6.644, 6.184, 19.174], [7.939, 1.444, 20.967], [6.475, 10.367, 19.382], [7.896, 3.192, 22.925], [3.941, 0.866, 14.999], [3.937, 8.438, 22.547], [9.187, 8.441, 22.552], [8.183, 4.78, 18.796], [6.524, 6.688, 21.449], [9.19, 4.941, 22.553], [2.643, 6.693, 22.917], [3.942, 1.438, 22.549], [10.254, 4.694, 18.345], [10.448, 3.236, 16.87], [6.525, 10.19, 21.448], [0.159, 8.443, 21.162], [9.1, 0.155, 18.992], [6.835, 3.293, 19.321], [0.368, 2.178, 14.855], [7.806, 5.87, 17.03], [9.191, 1.444, 22.553], [5.53, 6.229, 17.487], [0.16, 1.447, 21.162], [2.688, 4.938, 20.964], [1.273, 6.692, 21.445], [6.972, 8.634, 16.877], [4.035, 4.977, 17.976], [0.158, 4.942, 21.16], [10.062, 7.285, 14.836], [0.52, 1.121, 17.284], [3.601, 6.165, 14.134], [0.745, 5.847, 15.212], [7.168, 1.784, 13.474], [8.641, 2.858, 17.666], [1.713, 3.243, 13.928], [2.14, 0.225, 15.566], [1.933, 5.202, 13.965], [3.253, 10.449, 13.243], [3.62, 2.785, 14.546], [0.421, 0.473, 15.291], [4.162, 3.308, 12.705], [10.241, 9.823, 18.06], [4.515, 9.533, 15.894], [10.072, 4.534, 15.417], [1.693, 6.764, 19.319], [4.017, 1.619, 17.004], [3.987, 3.588, 16.445], [4.903, 4.976, 13.343]]}, "structure_after_r2SCAN": {"cell_angstrom": [10.5, 10.5, 28.0], "elements": "O O O O O Si Si Si Si O Si Si O O O O O O O O Si Si O O Si Si O O O O Si O O Si Si O O Si O O Si Si Si Si O Si O O O O O O Si Si O O O Si O O O O O Si O O O O O Si O O Hf O Hf Hf Hf Hf O O O O O O O O O O O Hf O O O O O O O O O O O O O O Hf Hf Hf O O O O O Hf Hf Hf O O O O O Hf Hf Hf Hf Hf Hf O Hf O Hf Hf O O O O O Hf Hf O O Hf O O O O O Mg Ti Ti O Mg O O O O Ti Mg Ti O O O O Mg O", "tags": "01101001111001001110010101100011110000111111101110000111000000000011100122111121112121122122212112121221121221212121121212212222112211112122211211111111111111111111", "positions_angstrom": [[1.5, 6.109, 8.357], [0.182, 1.618, 11.33], [9.345, 9.816, 11.833], [9.453, 1.032, 5.03], [3.824, 10.13, 18.767], [4.208, 8.184, 6.035], [9.647, 2.476, 5.825], [8.114, 5.636, 11.951], [2.289, 9.127, 13.279], [3.497, 9.504, 10.1], [7.594, 4.064, 9.327], [3.072, 6.487, 8.223], [7.533, 4.379, 7.726], [9.494, 4.727, 11.876], [8.498, 3.562, 5.411], [2.8, 2.696, 7.349], [2.211, 1.612, 9.623], [1.056, 3.931, 10.308], [0.734, 9.481, 13.697], [9.347, 2.106, 7.388], [7.524, 4.675, 6.14], [10.112, 4.623, 10.369], [7.769, 8.031, 7.468], [2.055, 3.163, 16.997], [6.704, 9.218, 7.498], [0.297, 7.064, 8.705], [8.625, 7.152, 11.899], [3.265, 4.152, 5.264], [8.193, 6.123, 5.755], [9.105, 8.671, 5.228], [1.502, 2.441, 10.831], [5.801, 2.393, 12.11], [9.176, 0.493, 9.504], [3.516, 8.166, 15.869], [9.963, 10.041, 5.541], [0.976, 9.902, 5.022], [5.645, 8.907, 6.313], [2.952, 1.328, 8.213], [5.841, 0.345, 10.588], [2.432, 2.698, 12.095], [6.288, 4.618, 14.262], [2.501, 8.241, 10.317], [9.391, 0.69, 11.083], [6.508, 1.779, 10.825], [9.951, 6.113, 9.704], [2.338, 2.895, 5.792], [8.003, 1.531, 11.54], [3.355, 6.932, 9.787], [7.278, 5.139, 10.559], [3.351, 7.867, 7.388], [0.69, 3.065, 5.66], [9.98, 10.101, 7.163], [4.397, 5.188, 5.903], [4.872, 10.11, 9.532], [5.822, 9.016, 8.843], [7.388, 5.499, 13.399], [5.934, 4.643, 5.7], [2.359, 10.478, 5.637], [3.961, 5.355, 7.471], [3.424, 9.337, 5.215], [2.252, 0.192, 7.269], [2.692, 1.472, 5.042], [4.458, 0.77, 8.477], [8.807, 7.499, 6.362], [10.143, 7.243, 7.225], [4.354, 6.725, 5.288], [1.053, 8.302, 9.498], [9.126, 3.624, 9.565], [6.634, 2.754, 9.552], [9.003, 0.622, 7.945], [7.481, 0.161, 7.515], [2.152, 8.231, 11.893], [4.073, 4.713, 22.563], [5.223, 2.962, 22.988], [5.537, 9.582, 17.916], [2.479, 1.222, 18.369], [2.063, 4.736, 18.545], [9.41, 8.363, 13.215], [10.473, 2.972, 22.992], [1.416, 9.836, 19.172], [1.698, 5.73, 16.696], [1.783, 2.834, 19.364], [2.781, 2.97, 22.938], [6.78, 0.602, 17.077], [5.544, 4.713, 21.174], [5.737, 4.694, 15.789], [4.725, 7.71, 18.309], [5.542, 8.215, 21.171], [10.47, 9.971, 22.987], [7.546, 10.098, 15.528], [8.028, 9.969, 22.937], [8.07, 8.219, 20.98], [5.544, 1.216, 21.169], [6.047, 0.568, 14.349], [2.778, 9.966, 22.934], [7.102, 3.202, 14.328], [9.544, 9.777, 16.133], [2.822, 1.222, 20.979], [2.349, 8.324, 16.95], [2.82, 8.22, 20.975], [8.594, 0.785, 14.195], [5.22, 9.965, 22.984], [5.218, 6.463, 22.986], [4.391, 6.808, 15.841], [8.711, 7.354, 16.394], [1.408, 9.972, 21.461], [2.833, 8.256, 18.914], [8.071, 4.718, 20.982], [10.469, 6.468, 22.988], [2.855, 7.961, 14.327], [8.026, 6.472, 22.937], [7.881, 8.448, 14.396], [6.662, 2.966, 21.462], [7.728, 1.269, 18.832], [1.412, 2.972, 21.463], [9.871, 7.855, 17.852], [6.744, 5.951, 19.168], [8.073, 1.221, 20.981], [6.621, 10.13, 19.399], [8.03, 2.969, 22.939], [4.017, 0.726, 15.025], [4.071, 8.214, 22.56], [9.321, 8.218, 22.565], [8.277, 4.565, 18.812], [6.658, 6.465, 21.463], [9.324, 4.718, 22.566], [2.777, 6.47, 22.93], [4.076, 1.215, 22.563], [10.345, 4.493, 18.316], [10.526, 3.034, 16.837], [6.659, 9.967, 21.462], [0.292, 8.22, 21.175], [9.234, -0.042, 18.947], [6.953, 3.076, 19.328], [0.447, 1.988, 14.857], [7.898, 5.668, 17.012], [9.325, 1.221, 22.566], [5.594, 6.003, 17.506], [0.294, 1.224, 21.175], [2.822, 4.715, 20.977], [1.407, 6.469, 21.459], [7.071, 8.448, 16.842], [4.093, 4.778, 17.968], [0.292, 4.719, 21.173], [10.098, 7.132, 14.784], [0.667, 0.906, 17.27], [3.689, 6.046, 14.153], [0.833, 5.714, 15.188], [7.22, 1.675, 13.487], [8.753, 2.617, 17.668], [1.748, 3.126, 13.96], [2.231, -0.012, 15.51], [2.032, 5.078, 13.947], [3.346, 10.321, 13.224], [3.655, 2.639, 14.532], [0.519, 0.286, 15.294], [4.178, 3.201, 12.718], [10.379, 9.623, 18.031], [4.608, 9.392, 15.921], [10.2, 4.362, 15.383], [1.797, 6.567, 19.32], [4.021, 1.485, 16.973], [4.005, 3.435, 16.434], [4.967, 4.848, 13.332]]}, "run_times": ["melt and quench of 2 cells with the learned potential PET-MAD, 64 runs (164 atoms): 3,174 to 5,339 s each on 4 vCPUs (AMD EPYC, Intel Xeon).", "r²SCAN relaxation, 128 runs (164 atoms): 105 to 850 s each on 16 vCPUs (AMD EPYC, Intel Xeon).", "HSE06 single point, 4 runs (164 atoms): 424 to 1,184 s each on 16 vCPUs (AMD EPYC, Intel Xeon)."]}